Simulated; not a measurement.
{"formula": "Y4Ni2InSn4", "space_group": "C2/m", "property": "relaxed structure and formation energy", "method": {"name": "r²SCAN", "program": "dft", "known_error": "On alloys and other crystals with few anions or none in our tests, it missed measured formation enthalpies by 0.05 eV per atom and volumes by 1.5% on average. Its competing phases and elements may have used any of our builds. Put on one zero, their energies agreed within 0.13 meV per atom in nine of ten, but about one magnetic run in fifty ended in another state."}, "notes": ["A learned potential took the relaxation's first steps, and DFT finished it. No distortion of lower symmetry was looked for, except any that an order of spins or orbitals brings, so the crystal may be unstable against one.", "The values with spin–orbit coupling rest on a further run, with no atom moved. All the others leave it out.", "The hull is built from a list of measured and predicted phases of these elements, in the same method. Most of those were relaxed by a learned potential and then loosely by DFT, which in a few left the potential's cell as it was.", "In our tests the cohesive energies of 22 transition metals missed by 0.4 eV per atom on average, and a compound carries its elements' errors in proportion.", "The states at the Fermi level are averaged over about 0.1 eV.", "A label such as Y1 counts that element's sites, in the structure's order.", "Our list of phases has no other structure of this formula, so none was compared.", "r²SCAN puts grey tin, the reference for Sn, about 0.1 eV per atom too far below white tin, the metal (against the real difference in Mehl et al., arXiv:2010.07168). So a metal's formation energy can be about 0.1 eV too high for each Sn atom, as our fit to measured intermetallics also finds, with a wide scatter. That changes its energy above the hull only where elemental Sn is a competing phase."], "values": {"formation_energy_eV_per_atom": -0.704, "energy_above_hull_meV_per_atom": 13, "cohesive_energy_eV_per_atom": 4.45, "band_gap_eV": 0.0, "states_at_fermi_level_per_eV_per_atom": 0.39, "unenhanced_sommerfeld_coefficient_mJ_per_K2_per_mol_of_atoms": 0.91, "density_g_per_cm3": 6.93, "volume_Å3_per_atom": 23.13, "magnetic_order": "none", "formation_energy_with_spin_orbit_eV_per_atom": -0.706, "band_gap_with_spin_orbit_eV": 0.0, "states_at_fermi_level_with_spin_orbit_per_eV_per_atom": 0.39, "dimensions_of_bonding": 3, "is_polar": false, "nearest_neighbours_Å": {"Ni–Sn": 2.5, "In–Sn": 2.99, "Y–Ni": 2.99}, "neighbours": {"Y1": "1 Ni at 2.99 Å, 5 Sn (2 at 3.07, 2 at 3.19 and 1 at 3.25 Å), 2 In at 3.46 Å and 5 Y (2 at 3.68, 1 at 3.72 and 2 at 3.94 Å) [2 more Ni at 3.64 Å]", "Y2": "3 Ni (1 at 3.09 and 2 at 3.22 Å), 7 Sn at 3.18 to 3.39 Å, 2 In at 3.61 Å and 4 Y (1 at 3.72, 1 at 3.77 and 2 at 3.94 Å)", "Ni": "4 Sn (1 at 2.50, 2 at 2.55 and 1 at 2.66 Å) and 4 Y (1 at 2.99, 1 at 3.09 and 2 at 3.22 Å)", "In": "4 Sn (2 at 2.99 and 2 at 3.21 Å) and 8 Y (4 at 3.46 and 4 at 3.61 Å)", "Sn1": "1 Ni at 2.50 Å, 1 Sn at 2.83 Å, 1 In at 2.99 Å and 6 Y (2 at 3.07, 2 at 3.18 and 2 at 3.36 Å)", "Sn2": "3 Ni (2 at 2.55 and 1 at 2.66 Å), 6 Y (4 at 3.19, 1 at 3.25 and 1 at 3.39 Å) and 1 In at 3.21 Å"}, "shortest_distances_of_other_pairs_Å": {"Ni–Ni": 3.43}, "lowest_mixture_of_other_formulas": [{"formula": "YNiSn", "space_group": "Pnma", "share_of_atoms": 0.455, "formation_energy_eV_per_atom": -0.708, "structure_is_from": "the Materials Project"}, {"formula": "YSn", "space_group": "Cmcm", "share_of_atoms": 0.303, "formation_energy_eV_per_atom": -0.853, "structure_is_by_analogy": true}, {"formula": "YIn3", "space_group": "Pm-3m", "share_of_atoms": 0.121, "formation_energy_eV_per_atom": -0.528, "structure_is_from": "the Materials Project"}, {"formula": "YNiSn2", "space_group": "Pnma", "share_of_atoms": 0.121, "formation_energy_eV_per_atom": -0.6, "structure_is_from": "the Materials Project"}], "energy_above_that_mixture_meV_per_atom": 13}, "structure": {"cell": {"a": 16.011, "b": 4.538, "c": 7.427, "beta": 109.4}, "sites": [["Y", "4i", 0.3451, 0, 0.0458], ["Y", "4i", 0.4082, 0, 0.6062], ["Ni", "4i", 0.2218, 0, 0.643], ["In", "2a", 0, 0, 0], ["Sn", "4i", 0.0709, 0, 0.675], ["Sn", "4i", 0.2031, 0, 0.2736]], "relaxed_in": "r²SCAN", "before_relaxation": {"source": "a calculated one from the Open Quantum Materials Database", "space_group": "C2/m", "cell": {"a": 16.108, "b": 4.552, "c": 7.449, "beta": 109.31}, "sites": [["Y", "4i", 0.3438, 0, 0.0469], ["Y", "4i", 0.4093, 0, 0.6076], ["Ni", "4i", 0.2216, 0, 0.6435], ["In", "2a", 0, 0, 0], ["Sn", "4i", 0.0705, 0, 0.676], ["Sn", "4i", 0.2019, 0, 0.2725]]}}, "notes_on_the_results": {"notes": ["The formation energy is relative to hcp Y (ferromagnetic in r²SCAN, unlike the real metal; the moments lower that metal by about 40 meV per Y atom), ferromagnetic fcc Ni, tetragonal In and grey Sn.", "No lower state came from starting with parallel or opposed spins."]}, "run_times": {"relaxation_and_ground_state": ["The learned potential PET-OMat, first guess at the structure, which DFT may not use (11 atoms): 10 s on 4 vCPUs (AMD EPYC).", "r²SCAN single point, 3 runs (11 atoms): from 16 s (135 k-points, light settings) to 18 s (128 k-points, light settings) on 4 vCPUs (AMD EPYC), summing to 52 s.", "r²SCAN single point, 9 runs: from 10 s (11 atoms, 135 k-points, spin-polarised, light settings) to 35 s (22 atoms, 64 k-points, spin-polarised, light settings) on 16 vCPUs (AMD EPYC), summing to 2.8 min.", "r²SCAN relaxation (11 atoms, 160 k-points, 5 steps): 16 s on 16 vCPUs (AMD EPYC).", "r²SCAN single point with band energies (11 atoms, 200 k-points, bands at 282 k-points): 18 s on 16 vCPUs (AMD EPYC).", "r²SCAN single point with density of states (11 atoms, 80 k-points, 640-point k-mesh for the density of states): 13 s on 16 vCPUs (AMD EPYC).", "r²SCAN+SOC single point with density of states (11 atoms, 80 k-points, 640-point k-mesh for the density of states): 45 s on 16 vCPUs (AMD EPYC).", "Together these used 73 vCPU-minutes."]}}